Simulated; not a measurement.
{"formula": "Ta4AlC2", "space_group": "Cmcm", "property": "Bader charges", "method": {"name": "r²SCAN, with Bader's analysis of the density", "program": "our DFT code", "known_error": "In our tests on over 100 crystals, our DFT code's and VASP's mean charges of an element differed by 0.01 e in the median, and by about 0.3 e at most, in perchlorates, where our DFT code's match a calculation with all the electrons."}, "notes": ["Sites are numbered by element in the order of the structure's list, and are given only where an element's atoms differ by 0.05 e or more.", "A Bader charge is not an oxidation state: in a salt it's usually smaller, and in an alloy it also counts how the atoms share the space.", "Our own script averages the atoms' charges, and gives any maximum of the density on a bond between two like atoms of a non-metal or metalloid to those atoms.", "Electrons between the atoms, as in an electride, count as an atom's unless the density has a maximum there.", "The values leave out spin–orbit coupling."], "values": {"mean_charges_e": {"Ta": 1.01, "Al": 0.01, "C": -2.02}, "charges_of_unlike_sites_e": {"Ta1": 1.48, "Ta2": 0.49, "Ta3": 1.02}, "mean_basin_volumes_Å3": {"Ta": 14.9, "Al": 13.6, "C": 11.6}}, "structure": {"cell": {"a": 3.259, "b": 10.555, "c": 11.223}, "sites": [["Ta", "4a", 0, 0, 0], ["Ta", "4c", 0, 0.4132, 0.25], ["Ta", "8f", 0, 0.2643, 0.608], ["Al", "4c", 0, 0.1055, 0.25], ["C", "8f", 0, 0.3636, 0.0608]], "relaxed_in": "r²SCAN", "starting_structure": "a calculated one from the Alexandria database"}, "ground_state": {"method": "r²SCAN", "program": "our DFT code", "energy_above_hull_meV_per_atom": 113, "magnetic_order": "none"}, "run_times": {"this_property": ["Our DFT code, r²SCAN single point with Bader charges (14 atoms, 450 k-points): 19 s on 16 vCPUs (AMD EPYC)."]}}